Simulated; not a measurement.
{"material": "amorphous SiO₂/largely crystalline HfO₂ with an oxide layer of 50% Ce and 50% Cs, at 3.6×10¹⁴ cations/cm²", "family": "thinner and thicker dipole layers between amorphous silica and largely crystalline hafnia", "design": {"dopant": "Ce", "codopant": "Cs", "share": 50, "cations": 4}, "added_cations_1e14_per_cm2": {"Ce": 1.81, "Cs": 1.81}, "method": "Learned potentials made this structure. NEP89 quenched the two films, and PET-MAD relaxed them, and then, with every mass set to 25 u, melted the middle of the stack at 5000 K, held it at 3200 K for 4.5 ps, cooled it to 1400 K in 9 ps and then to 100 K, and relaxed it. r²SCAN at 500 eV (PAW, Γ point, dipole correction) then relaxed it for up to 12 steps, towards 0.12 eV/Å. Atoms tagged 0 stayed where the potentials put them, and those tagged 2 moved as one body. The undoped stacks' and crystalline oxides' values were calculated beforehand in the DFT code, with the same PAW files. A threshold shift is the vacuum step of a blank, which is the same stack with a layer of HfO₂, less this stack's. The blank's layer has as many cations as this one. What HSE06 adds to the blank is taken from a blank with eight. No cell was tested for whether bonds still join the silica to the hafnia.", "check_against_measurements": "At this dose the method failed its check. With La, Al and Y, mean shifts from the blank were 0.165 V off, where predicting no shift gives 0.166, though the three came out in the measured order. From the stack with no layer, which wasn't the check's zero, they were 0.05 V off. The measured values were interpolated or scaled from other doses, and the other elements and quantities are unchecked at this one. No measured shift was compared for Ce. No measured shift was compared for Cs.", "limits": "There is no silicon channel, gate metal or fixed charge, and the layer was put at the interface by hand. The potentials have no explicit long-range electrostatics. PET-MAD's energies favour large dipoles more than r²SCAN's do, so it probably exaggerates differences between layers. The slab's free faces can set its gap. The melt's height is fixed by an assumed volume for each oxide, which the added thickness mostly repeats.", "note": "This is one small glass. Its step scatters from glass to glass by 0.6 to 1.2 V, depending on the layer, so only the mean of many is a prediction. A state's shares are as the DFT code divides it among the atoms, and another division would give other shares.", "zero_of_the_shifts": "The blank only adds HfO₂ to HfO₂, which should shift nothing, yet its vacuum step lies 0.21 ± 0.05 V from that of the stack with no layer, for an unknown cause. So the zero of these shifts is unsure by about that much, and those from the blank were mostly more negative than the measured ones.", "threshold_shift_of_all_cells_V": {"mean": -0.886, "standard_error": 0.075, "cells": 119, "mean_from_the_stack_with_no_layer": -0.658}, "r2SCAN": {"vacuum_step_hafnia_less_silica_eV": -1.378, "slab_gap_eV": 0.55, "highest_filled_state_shares": {"O": 0.94, "Si": 0.06, "Hf": 0.0, "Ce": 0.0, "Cs": 0.0}, "lowest_empty_state_shares": {"O": 0.05, "Si": 0.0, "Hf": 0.0, "Ce": 0.95, "Cs": 0.0}, "threshold_shift_V": -0.328, "largest_force_left_eV_per_angstrom": 0.106, "dopants": {"Ce": {"effective_coordination_number": 5.54, "oxygen_bond_angstrom": 2.249, "share_of_its_oxygens_on_Si": 0.25, "share_of_its_oxygens_on_Hf": 0.83}, "Cs": {"effective_coordination_number": 7.43, "oxygen_bond_angstrom": 3.141, "share_of_its_oxygens_on_Si": 0.79, "share_of_its_oxygens_on_Hf": 0.43}}, "Si_O_Si_bridges": 43, "oxygens_on_one_Si": 10, "O_O_bonds": 0}, "structure_from_the_learned_potentials": {"cell_angstrom": [10.5, 10.5, 28.0], "elements": "O O O O O Si Si O Si Si Si Si O O O O O O Si O O O Si O Si Si O Si Si O O O O O O Si O O O O Si O O O O Si Si Si O O O Si Si Si O O O O O O O Si O O O Si O O Si Si O O Hf Hf O Hf Hf O Hf O O O O O Hf O O O O Hf O O Hf Hf Hf Hf Hf O Hf O O Hf Hf O O O O O O O O Hf O O Hf O Hf O O O O O Hf O O Hf O O O O O Hf O O O O Hf O Hf O O O Hf O O Ce O Cs Cs Ce O O O", "tags": "111000101010110100111100010011000101110011101011010100111101110001110000212121122211121111122121111122212111222222222221211111122122211121121222111111111", "positions_angstrom": [[7.226, 0.829, 9.561], [1.103, 8.033, 9.407], [9.16, 8.556, 12.64], [3.056, 2.138, 5.288], [9.836, 2.84, 7.58], [6.588, 8.017, 8.537], [9.027, 7.08, 12.025], [6.633, 6.939, 7.333], [2.713, 8.242, 9.283], [5.746, 5.693, 6.845], [5.028, 6.78, 14.385], [9.728, 3.36, 6.026], [9.277, 10.026, 10.545], [3.172, 9.355, 13.435], [7.892, 8.933, 8.382], [3.198, 1.814, 10.468], [4.562, 0.267, 6.455], [6.863, 2.815, 7.52], [6.144, 7.478, 11.669], [1.334, 2.092, 12.241], [1.75, 5.023, 13.306], [6.244, 7.364, 10.032], [1.737, 2.535, 6.121], [1.404, 1.349, 7.197], [3.181, 6.99, 6.7], [0.44, 6.617, 9.761], [0.522, 5.616, 8.529], [4.098, 9.515, 7.321], [9.084, 10.108, 12.142], [6.031, 9.054, 12.015], [2.936, 9.624, 8.473], [5.341, 8.984, 8.21], [10.031, 4.957, 6.151], [1.767, 10.199, 11.273], [1.696, 6.51, 6.299], [1.735, 1.289, 10.884], [3.333, 8.249, 10.794], [1.472, 7.758, 12.613], [3.284, 7.019, 8.335], [5.412, 4.876, 8.206], [6.138, 0.038, 12.677], [0.658, 1.652, 9.696], [5.778, 7.975, 15.078], [1.871, 3.975, 6.89], [10.275, 2.872, 14.165], [6.883, 3.196, 5.926], [1.139, 6.173, 12.401], [0.597, 1.585, 13.618], [3.531, 8.483, 6.199], [10.168, 0.354, 13.091], [0.426, 2.668, 5.165], [2.518, 8.963, 12.04], [5.512, 3.273, 8.32], [0.095, 1.511, 8.153], [9.494, 6.87, 10.462], [7.496, 6.655, 12.141], [1.338, 5.818, 10.858], [10.036, 6.062, 12.86], [6.562, 4.777, 5.796], [4.203, 2.605, 14.574], [7.727, 0.406, 12.537], [8.347, 10.338, 9.16], [9.449, 0.382, 8.055], [4.343, 6.039, 6.12], [8.344, 2.953, 5.318], [4.543, 2.426, 11.152], [5.456, 2.969, 9.905], [5.101, 6.723, 12.707], [0.892, 5.282, 6.991], [4.426, 1.811, 6.078], [4.299, 2.592, 7.502], [5.72, 2.302, 5.23], [7.418, 1.716, 22.405], [0.438, 2.835, 18.679], [2.166, 0.572, 22.824], [0.421, 8.579, 18.571], [3.918, 1.722, 22.404], [5.612, 8.954, 19.105], [5.482, 9.781, 16.032], [2.163, 5.826, 22.832], [0.415, 2.976, 20.826], [9.166, 8.265, 22.773], [7.158, 9.506, 16.994], [1.9, 7.113, 18.523], [4.252, 2.38, 18.74], [5.67, 0.572, 22.827], [8.974, 5.292, 15.496], [4.126, 3.647, 17.173], [0.198, 4.186, 17.119], [7.601, 2.588, 18.805], [9.323, 1.704, 18.437], [0.413, 5.501, 21.017], [3.913, 6.976, 22.402], [2.944, 1.972, 15.956], [9.166, 9.633, 21.295], [5.685, 5.044, 17.321], [7.542, 8.369, 18.54], [5.63, 4.072, 19.165], [8.89, 5.381, 17.464], [9.153, 9.462, 19.196], [9.163, 5.824, 22.835], [0.415, 1.718, 22.405], [5.667, 9.637, 21.299], [5.961, 1.477, 18.895], [5.665, 5.828, 22.831], [2.208, 9.529, 19.205], [2.189, 3.901, 15.46], [2.054, 4.222, 19.209], [7.418, 0.25, 21.007], [5.665, 3.014, 22.779], [9.166, 3.01, 22.787], [2.165, 9.639, 21.296], [2.162, 8.267, 22.768], [0.415, 8.227, 20.815], [7.416, 6.973, 22.404], [0.415, 0.254, 21.009], [9.165, 4.383, 21.312], [7.425, 2.973, 20.826], [5.662, 8.268, 22.774], [5.83, 0.099, 14.258], [3.916, 8.228, 20.816], [7.377, 3.819, 17.207], [0.261, 4.702, 14.937], [4.415, 0.938, 16.853], [0.77, 9.143, 16.686], [3.678, 4.338, 13.944], [3.433, 6.594, 14.67], [7.42, 8.222, 20.817], [3.914, 5.5, 21.019], [4.237, 3.681, 12.132], [3.919, 0.254, 21.011], [5.666, 4.388, 21.309], [2.167, 3.013, 22.779], [2.137, 1.945, 17.955], [1.593, 1.034, 14.784], [5.416, 5.249, 15.004], [0.414, 6.975, 22.401], [9.13, 4.206, 19.201], [3.731, 8.245, 18.654], [9.164, 0.567, 22.825], [9.483, 7.162, 18.148], [7.417, 5.5, 21.018], [2.163, 4.386, 21.308], [3.917, 2.976, 20.822], [1.079, 6.427, 15.766], [2.32, 5.363, 17.391], [7.08, 6.445, 17.806], [7.294, 2.78, 14.489], [8.416, 3.238, 10.511], [2.001, 8.431, 15.222], [4.308, 6.383, 17.897], [3.721, 8.849, 16.695], [5.303, 1.216, 11.937]]}, "structure_after_r2SCAN": {"cell_angstrom": [10.5, 10.5, 28.0], "elements": "O O O O O Si Si O Si Si Si Si O O O O O O Si O O O Si O Si Si O Si Si O O O O O O Si O O O O Si O O O O Si Si Si O O O Si Si Si O O O O O O O Si O O O Si O O Si Si O O Hf Hf O Hf Hf O Hf O O O O O Hf O O O O Hf O O Hf Hf Hf Hf Hf O Hf O O Hf Hf O O O O O O O O Hf O O Hf O Hf O O O O O Hf O O Hf O O O O O Hf O O O O Hf O Hf O O O Hf O O Ce O Cs Cs Ce O O O", "tags": "111000101010110100111100010011000101110011101011010100111101110001110000212121122211121111122121111122212111222222222221211111122122211121121222111111111", "positions_angstrom": [[7.256, 0.822, 9.579], [1.084, 8.074, 9.349], [9.143, 8.545, 12.619], [3.056, 2.138, 5.288], [9.836, 2.84, 7.58], [6.588, 8.017, 8.537], [9.022, 7.081, 11.986], [6.633, 6.939, 7.333], [2.701, 8.24, 9.259], [5.746, 5.693, 6.845], [5.013, 6.763, 14.276], [9.728, 3.36, 6.026], [9.308, 9.957, 10.49], [3.239, 9.357, 13.357], [7.892, 8.933, 8.382], [3.228, 1.792, 10.351], [4.562, 0.267, 6.455], [6.863, 2.815, 7.52], [6.153, 7.45, 11.62], [1.413, 2.1, 12.176], [1.78, 5.024, 13.159], [6.26, 7.324, 9.998], [1.737, 2.535, 6.121], [1.404, 1.349, 7.197], [3.181, 6.99, 6.7], [0.424, 6.663, 9.712], [0.522, 5.616, 8.529], [4.098, 9.515, 7.321], [9.093, 10.083, 12.075], [6.052, 9.025, 11.956], [2.936, 9.624, 8.473], [5.341, 8.984, 8.21], [10.031, 4.957, 6.151], [1.806, 10.205, 11.208], [1.696, 6.51, 6.299], [1.776, 1.291, 10.818], [3.345, 8.228, 10.755], [1.479, 7.804, 12.56], [3.284, 7.019, 8.335], [5.412, 4.876, 8.206], [6.164, 0.019, 12.588], [0.652, 1.658, 9.686], [5.77, 7.952, 14.955], [1.871, 3.975, 6.89], [10.243, 2.844, 14.0], [6.883, 3.196, 5.926], [1.17, 6.219, 12.325], [0.605, 1.572, 13.5], [3.531, 8.483, 6.199], [10.205, 0.339, 12.962], [0.426, 2.668, 5.165], [2.554, 8.981, 11.979], [5.512, 3.273, 8.32], [0.095, 1.511, 8.153], [9.479, 6.892, 10.418], [7.5, 6.628, 12.117], [1.372, 5.899, 10.784], [10.07, 6.071, 12.782], [6.562, 4.777, 5.796], [4.22, 2.58, 14.394], [7.745, 0.399, 12.44], [8.358, 10.325, 9.149], [9.449, 0.382, 8.055], [4.343, 6.039, 6.12], [8.344, 2.953, 5.318], [4.559, 2.383, 11.074], [5.515, 2.933, 9.88], [5.077, 6.693, 12.606], [0.892, 5.282, 6.991], [4.426, 1.811, 6.078], [4.299, 2.592, 7.502], [5.72, 2.302, 5.23], [7.418, 1.667, 22.152], [0.432, 2.819, 18.438], [2.165, 0.523, 22.572], [0.405, 8.563, 18.344], [3.917, 1.674, 22.152], [5.61, 8.927, 18.838], [5.514, 9.767, 15.903], [2.162, 5.777, 22.58], [0.414, 2.927, 20.573], [9.165, 8.217, 22.521], [7.228, 9.482, 16.779], [1.897, 7.117, 18.226], [4.28, 2.328, 18.512], [5.67, 0.523, 22.575], [8.953, 5.286, 15.261], [4.122, 3.615, 16.948], [0.191, 4.175, 16.873], [7.613, 2.559, 18.55], [9.334, 1.683, 18.186], [0.412, 5.452, 20.765], [3.912, 6.927, 22.15], [2.966, 1.955, 15.772], [9.165, 9.584, 21.043], [5.682, 5.006, 17.109], [7.558, 8.324, 18.309], [5.639, 4.015, 18.927], [8.871, 5.363, 17.224], [9.15, 9.438, 18.958], [9.162, 5.775, 22.582], [0.414, 1.67, 22.153], [5.666, 9.588, 21.047], [5.995, 1.432, 18.662], [5.664, 5.779, 22.579], [2.207, 9.499, 18.962], [2.182, 3.86, 15.264], [2.021, 4.223, 18.968], [7.417, 0.202, 20.754], [5.664, 2.965, 22.527], [9.166, 2.962, 22.535], [2.164, 9.591, 21.043], [2.162, 8.218, 22.515], [0.414, 8.178, 20.562], [7.415, 6.924, 22.152], [0.414, 0.205, 20.757], [9.164, 4.334, 21.06], [7.424, 2.925, 20.574], [5.661, 8.219, 22.521], [5.879, 0.106, 14.169], [3.916, 8.179, 20.563], [7.375, 3.794, 16.955], [0.241, 4.678, 14.742], [4.419, 0.914, 16.689], [0.72, 9.183, 16.484], [3.685, 4.318, 13.79], [3.426, 6.57, 14.569], [7.42, 8.174, 20.565], [3.914, 5.451, 20.766], [4.253, 3.672, 12.001], [3.918, 0.205, 20.759], [5.665, 4.339, 21.057], [2.167, 2.964, 22.527], [2.136, 1.948, 17.748], [1.594, 1.002, 14.648], [5.413, 5.223, 14.85], [0.413, 6.926, 22.149], [9.132, 4.176, 18.95], [3.73, 8.202, 18.424], [9.164, 0.518, 22.573], [9.477, 7.143, 17.898], [7.417, 5.451, 20.766], [2.162, 4.338, 21.056], [3.917, 2.927, 20.57], [1.056, 6.411, 15.545], [2.316, 5.332, 17.153], [7.073, 6.406, 17.59], [7.265, 2.883, 14.17], [8.46, 3.304, 10.383], [1.988, 8.419, 15.085], [4.305, 6.349, 17.676], [3.707, 8.849, 16.492], [5.287, 1.17, 11.865]]}, "run_times": ["melt and quench of 2 cells with the learned potential PET-MAD, 64 runs (153 atoms): 3,071 to 5,132 s each on 4 vCPUs (AMD EPYC, Intel Xeon).", "r²SCAN relaxation, 125 runs (153 atoms): 310 to 4,930 s each on 16 vCPUs (AMD EPYC, Intel Xeon).", "HSE06 single point, 4 runs (153 atoms): 398 to 984 s each on 16 vCPUs (AMD EPYC, Intel Xeon).", "r²SCAN relaxation, with no result as it passed its time limit: 21,604 s on 16 vCPUs (AMD EPYC)."]}